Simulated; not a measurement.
{"formula": "GaSb", "space_group": "F-43m", "property": "the optical frequencies, with the atoms that move in each", "method": {"name": "lattice dynamics at Γ, starting from the crystal as relaxed in MS2", "program": "VASP 6.6.1", "run_in": "MS2", "as_run": ["VASP calculated the vibrations at Γ from displacements in MS2, for the relaxed crystal."], "in_general": "The harmonic frequencies at the zone centre of the primitive cell are calculated in the ground state's own method and magnetic order, for a metal or an insulator. They leave out the longitudinal shift, anharmonicity and the rest of the zone, so they can't show that a crystal is stable. Against 15 or more crystals' measurements, r²SCAN's and HSE06's highest frequency was typically 2 or 3% off, more if soft. Our DFT code gives the force constants, or VASP the forces on displaced atoms, from which our own scripts take them. The scripts impose the crystal's symmetry and the acoustic sum rule, and find the modes."}, "notes": ["VASP calculated the vibrations at Γ from displacements in MS2, for the relaxed crystal."], "values": {"lowest_optical_vibration_at_Γ_in_cm⁻¹": 224, "highest_vibration_at_Γ_without_the_longitudinal_shift_in_cm⁻¹": 224}, "structure": {"cell": {"a": 6.13}, "sites": [["Ga", "4a", 0, 0, 0], ["Sb", "4c", 0.25, 0.25, 0.25]], "relaxed_in": "MS2", "starting_structure": "a calculated one from the Materials Project"}, "notes_on_the_results": {"notes": ["Optical vibrations at Γ in cm⁻¹: 224 (×3). Its kinetic energy is 64% Ga and 36% Sb. In a polar crystal these are the transverse frequencies.", "Each element's frequency in cm⁻¹, if one of its atoms moved in every primitive cell, all in step, with the other atoms held, as a root mean square over sites and directions: Ga 178 and Sb 135. The root mean square of all the frequencies at Γ, with the three acoustic ones as zero, is 158 cm⁻¹."]}, "run_times": {"this_calculation": ["VASP, MS2 forces in one displaced cell for Γ phonons, 2 runs (2 atoms, 9×9×9 k-mesh): 2.2 min each on 16 vCPUs (AMD EPYC)."]}}